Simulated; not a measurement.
{"formula": "Hf3Cu4Si2", "space_group": "P-62m", "property": "core-level shift in X-ray photoemission", "of": {"line": "Cu 2p", "reference": "copper, in space group 225"}, "method": {"name": "r²SCAN without spin–orbit coupling, with a core electron lifted to the Fermi level on one atom in a supercell of 54 atoms, and the valence electrons relaxed (ΔSCF). Our own script subtracts the reference crystal's result", "program": "VASP 6.6.1", "known_error": "In our tests on 43 lines of metals it missed the measured shifts by 0.3 eV on average, and Pd's and Pt's in intermetallics were about 0.6 too high."}, "notes": ["The sites of Cu are numbered as the structure lists them, and a value without a site is the mean over its atoms.", "A positive shift is a higher binding energy than the reference's. The initial-state part is from the level's depth in the ground state, and the screening part is positive where the hole is screened less well than in the reference. Satellites, vibrations and surfaces are left out.", "The level's depth is from the crystal's own cell, and the screening part from two runs of the supercell with the same settings, with the hole and without. There the hole's atom is a species of its own, and the others may have softer PAW files.", "The reference was calculated at its measured structure."], "values": {"binding_energy_from_the_fermi_level_eV": 933.3, "binding_energy_shift_eV": 0.6, "initial_state_part_eV": 0.82, "screening_part_eV": -0.22, "binding_energy_from_the_fermi_level_by_site_eV": {"Cu1": 933.39, "Cu2": 933.27}, "binding_energy_shift_by_site_eV": {"Cu1": 0.69, "Cu2": 0.57}, "initial_state_part_by_site_eV": {"Cu1": 0.81, "Cu2": 0.82}, "screening_part_by_site_eV": {"Cu1": -0.12, "Cu2": -0.26}, "counted_from": "the Fermi level", "reference_counted_from": "the Fermi level"}, "structure": {"cell": {"a": 6.264, "c": 3.958}, "sites": [["Hf", "3f", 0.4129, 0, 0], ["Cu", "1a", 0, 0, 0], ["Cu", "3g", 0.7533, 0, 0.5], ["Si", "2d", "1/3", "2/3", 0.5]], "relaxed_in": "r²SCAN", "starting_structure": "a calculated one from the Materials Project"}, "ground_state": {"method": "r²SCAN", "program": "our DFT code", "energy_above_hull_meV_per_atom": 0, "magnetic_order": "none"}, "run_times": {"this_property": ["VASP, r²SCAN ground state with its core levels, 2 runs: 18 s (1 atom, 26×26×26 k-mesh) and 1.7 min (9 atoms, 832 k-points) on 16 vCPUs (AMD EPYC).", "VASP, r²SCAN ΔSCF core-level binding energy from a ground state and a core-hole run, 3 runs: from 3.9 min (27 atoms, 4×4×4 k-mesh) to 20 min (54 atoms, 36 k-points) on 16 vCPUs, summing to 33 min.", "Together these used 9.4 vCPU-hours.", "Its runs, timed or not, include those on its reference."]}}